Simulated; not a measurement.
{"formula": "Gd3AcV4O16", "space_group": "C222", "property": "relaxed structure and formation energy", "method": {"name": "r²SCAN", "program": "dft", "known_error": "On oxides and halides in our tests, it missed measured formation enthalpies by 0.07 eV per atom and volumes by 1% on average."}, "notes": ["A learned potential took the relaxation's first steps, and DFT finished it. No distortion of lower symmetry was looked for, except any that an order of spins or orbitals brings, so the crystal may be unstable against one.", "The values with spin–orbit coupling rest on a further run, with no atom moved and the spins started along c. All the others leave it out.", "The hull is built from a list of measured and predicted phases of these elements, in the same method. Most of those were relaxed by a learned potential and then loosely by DFT, which in a few left the potential's cell as it was.", "In our tests the cohesive energies of 22 transition metals missed by 0.4 eV per atom on average, and a compound carries its elements' errors in proportion.", "A label such as Gd1 counts that element's sites, in the structure's order.", "Our list of phases has no other structure of this formula, so none was compared.", "Actinium has no stable isotope, so this crystal is radioactive.", "In a wide-gap oxide of Ti, V, Nb, Ta, Mo or W, the gap in r²SCAN is typically 0 to 15% below the measured edge of absorption, by our tests.", "r²SCAN can choose the wrong magnetic order, or give one to a crystal that really has none."], "caution": "Some of these results are doubtful; see the notes after them.", "values": {"formation_energy_eV_per_atom": -3.246, "energy_above_hull_meV_per_atom": 15, "cohesive_energy_eV_per_atom": 6.57, "band_gap_eV": 3.39, "density_g_per_cm3": 5.57, "volume_Å3_per_atom": 14.38, "magnetic_order": "ferrimagnetic", "kind_of_order_is_decided_in_this_method": false, "net_moment_μB_per_formula_unit": 7.0, "formation_energy_with_spin_orbit_eV_per_atom": -3.245, "band_gap_with_spin_orbit_eV": 3.36, "dimensions_of_bonding": 3, "is_polar": false, "nearest_neighbours_Å": {"V–O": 1.7, "Gd–O": 2.32, "Ac–O": 2.51}, "neighbours": {"Gd1 and Gd2": "8 O at 2.32 to 2.51 Å", "Ac": "8 O (4 at 2.51 and 4 at 2.57 Å)", "V1, V2 and V3": "4 O at 1.70 to 1.71 Å [VO₄ tetrahedron, angles 99 to 116°]", "O1 and O3": "1 V at 1.70 to 1.71 Å, 1 Gd at 2.42 to 2.44 Å and 1 Ac at 2.51 to 2.57 Å", "O2 and O4": "1 V at 1.71 Å and 2 Gd at 2.32 to 2.51 Å"}, "shortest_distances_of_other_pairs_Å": {"Gd–V": 3.22, "Ac–V": 3.22, "V–V": 3.92, "Gd–Gd": 3.95}, "lowest_mixture_of_other_formulas": [{"formula": "GdVO4", "space_group": "I4_1/amd", "share_of_atoms": 0.75, "formation_energy_eV_per_atom": -3.251, "structure_is_from": "the Materials Project"}, {"formula": "AcVO4", "space_group": "I4_1/amd", "share_of_atoms": 0.25, "formation_energy_eV_per_atom": -3.292, "structure_is_by_analogy": true}], "energy_above_that_mixture_meV_per_atom": 15}, "structure": {"cell": {"a": 6.442, "b": 10.295, "c": 10.408}, "sites": [["Gd", "2a", 0, 0, 0], ["Gd", "4k", 0.25, 0.25, 0.2432], ["Ac", "2c", 0.5, 0, 0.5], ["V", "2b", 0, 0.5, 0], ["V", "2d", 0, 0, 0.5], ["V", "4k", 0.25, 0.25, 0.7624], ["O", "8l", 0.0766, 0.3366, 0.6732], ["O", "8l", 0.0786, 0.1581, 0.8493], ["O", "8l", 0.1609, 0.0935, 0.4075], ["O", "8l", 0.1696, 0.4095, 0.0898]], "relaxed_in": "r²SCAN", "before_relaxation": {"source": "a guess, made by putting other elements into another crystal's structure, and relaxing or resizing it with learned potentials", "space_group": "C222", "cell": {"a": 6.451, "b": 10.355, "c": 10.365}, "sites": [["Gd", "2a", 0, 0, 0], ["Gd", "4k", 0.25, 0.25, 0.2434], ["Ac", "2c", 0.5, 0, 0.5], ["V", "2b", 0, 0.5, 0], ["V", "2d", 0, 0, 0.5], ["V", "4k", 0.25, 0.25, 0.7623], ["O", "8l", 0.0749, 0.3361, 0.6723], ["O", "8l", 0.0785, 0.1578, 0.8497], ["O", "8l", 0.1616, 0.0934, 0.4067], ["O", "8l", 0.1706, 0.4097, 0.0905]]}}, "notes_on_the_results": {"notes": ["The lowest orders that were compared lie within 1 meV per magnetic atom of each other, so in this method the crystal would order only below about 10 K, if at all, unless other pairs of spins couple more strongly.", "Through its 8 O, Gd1 shares edges with 4 Gd and 2 V, and corners with 4 V. Through its 8 O, Gd2 shares edges with 2 Gd, 2 Ac and 2 V, and corners with 4 V. Through its 8 O, Ac shares edges with 4 Gd and 2 V, and corners with 4 V. Through its 4 O, V1 shares edges with 2 Gd, and corners with 4 Gd. Through its 4 O, V2 shares edges with 2 Ac, and corners with 4 Gd. Through its 4 O, V3 shares edges with 2 Gd, and corners with 2 Gd and 2 Ac.", "The formation energy is relative to ferromagnetic hcp Gd, fcc Ac, bcc V and O₂ molecules.", "The relaxed crystal is itself among the listed phases, one built by analogy with a form of Gd₃YV₄O₁₆.", "The magnetic order is undecided, since the lowest states are too close to rank with confidence.", "Whether the band gap is direct is left open, since the calculated cell is nearly 2 copies of a smaller one, whose bands it folds together."]}, "run_times": {"relaxation_and_ground_state": ["The learned potential PET-OMat, first guess at the structure, which DFT may not use (24 atoms): 8 s on 4 vCPUs (Intel Xeon).", "r²SCAN single point, 7 runs (24 atoms, spin-polarised): from 92 s (18 k-points, light settings) to 3.4 min (32 k-points) on 4 vCPUs (Intel Xeon), summing to 15 min.", "r²SCAN single point, 12 runs (spin-polarised): from 36 s (48 atoms, 12 k-points, light settings) to 3.4 min (48 atoms, 60 k-points) on 16 vCPUs (Intel Xeon), summing to 18 min.", "r²SCAN relaxation (24 atoms, 32 k-points, spin-polarised, 7 steps): 2.4 min on 16 vCPUs (Intel Xeon).", "r²SCAN single point with band energies, 3 runs (24 atoms, spin-polarised): from 64 s (18 k-points, bands at 11 k-points) to 3.7 min (120 k-points, bands at 54 k-points) on 16 vCPUs (Intel Xeon), summing to 7.2 min.", "r²SCAN+SOC single point with band energies (24 atoms, 18 k-points, bands at 11 k-points): 3.0 min on 16 vCPUs (Intel Xeon).", "Together these used 9.1 vCPU-hours."]}}